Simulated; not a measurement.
{"material": "amorphous Si₆₈B₃₂ oxide", "family": "silicate glasses and oxynitrides", "design": {"base": "Si", "second": "B", "second_percent": 32, "third": null, "third_percent": 0, "fourth": null, "fourth_percent": 0, "nitrogen": 0}, "nominal_atomic_percent": {"B": 11.27, "O": 64.79, "Si": 23.94}, "method": "One cell of this glass, which learned potentials quenched from the melt and DFT then relaxed. One cell's values scatter about the glass's. Springs kept the hot anions from pairing. So fast a quench leaves more disorder than a real glass has, and the composition may really crystallise or unmix. VASP then calculated the cells in r²SCAN+rVV10 at one k-point, without spin. A cell counts as relaxed if no force is over 0.15 eV/Å. A learned potential proposes how the ions follow a strain or a field, and directions in which it slides are pinned. That can leave one cell's modulus a fifth too high. The moduli are Voigt's averages, an upper bound. Neighbours are counted within 1.32 times the cation's usual distance to its three nearest anions, and their means are over the cations. The mean bond length averages each kind of bond's median. The formation energy is from the elements' crystals and molecules, whose runs had their own cutoff and k-meshes, with no correction. The electrons' responses are plain r²SCAN's. The spectrum is of independent electrons on a finer mesh, with the empty bands raised by HSE06's shift. Tauc's line is fitted where α is 30,000 to 200,000 per cm, and no gap is given where it ends well below the cells' lowest transitions. The index is at 633 nm, from ε∞ in a finite field, with that spectrum's dispersion.", "check_against_measurements": {"summary": "Against measurements on dense films and bulk glasses of oxides and oxynitrides, this method's mean error, and its root-mean-square error in a change, were: density 1% low and 5% (45 cases); Young's modulus 18% low and 21% (29 cases); index 1% high and 3% (34 cases); dielectric constant κ 3% low and 37% (76 cases); Tauc gap 13% low and 23% (31 cases, and 1 with no value). Over amorphous materials of all sorts, they were 1% high and 2% for 50 bond lengths, and 1% high and 13% for 53 coordination numbers. No formation energy or thermal conductivity was compared.", "properties": {"density": {"bar": "met", "least_change_taken_as_resolved": "12%"}, "Young's modulus": {"bar": "missed, with an error in a change of 21% (23% among films), against a bar of 11% and 64% for predicting no change", "least_change_taken_as_resolved": "26%"}, "refractive index": {"bar": "missed, with an error in a change of 4.1% among films, against a bar of 3.5% and 19% for predicting no change", "least_change_taken_as_resolved": "7%"}, "dielectric constant κ": {"bar": "missed, with an error in a change of 37% (45% among films), against a bar of 15% and 90% for predicting no change", "least_change_taken_as_resolved": "45%"}, "Tauc gap": {"bar": "missed, with an error in a change of 23%, against a bar of 9% and 39% for predicting no change", "least_change_taken_as_resolved": "26%"}, "mean bond length": {"bar": "missed, with an error in a change of 2.7% among films, against a bar of 2% and 22% for predicting no change", "least_change_taken_as_resolved": "4%"}, "mean coordination number": {"bar": "missed, with an error in a change of 13% (15% among films), against a bar of 10% and 69% for predicting no change", "least_change_taken_as_resolved": "17%"}}}, "atoms_in_the_cell": {"B": 12, "O": 66, "Si": 24}, "density_g_per_cm3": 2.186, "youngs_modulus_gpa": 54.883, "mean_coordination": 3.667, "mean_bond_length_angstrom": 1.55, "formation_energy_ev_per_atom": -2.852, "static_dielectric_constant": 3.69, "refractive_index": 1.474, "tauc_gap_ev": 8.464, "bulk_modulus_gpa": 39.213, "shear_modulus_gpa": 21.663, "electronic_dielectric_constant": 2.151, "hse06_gap_between_levels_at_gamma_ev": 7.379, "failures": [], "structure_from_the_learned_potential": {"cubic_cell_side_angstrom": 11.204, "positions_angstrom": {"B": [[6.461, 4.098, 5.677], [9.796, 4.197, 7.327], [10.886, 10.919, 9.902], [0.947, 1.739, 9.767], [3.969, 4.081, 1.721], [10.634, 10.551, 3.122], [6.033, 5.285, 8.826], [9.342, 4.427, 2.475], [9.321, 9.154, 10.406], [6.886, 3.174, 7.751], [8.938, 2.679, 9.04], [0.598, 5.148, 3.168]], "O": [[4.305, 1.5, 4.659], [5.379, 3.908, 4.907], [9.275, 2.4, 10.339], [9.894, 3.132, 8.167], [4.774, 0.873, 10.281], [8.887, 8.993, 9.131], [10.804, 7.48, 1.154], [8.029, 10.87, 7.524], [9.93, 9.71, 2.324], [6.972, 5.348, 5.754], [8.306, 7.43, 6.382], [10.01, 9.326, 6.725], [6.641, 6.334, 8.186], [3.783, 8.375, 7.089], [0.981, 1.801, 8.415], [2.045, 0.766, 3.645], [1.727, 8.374, 5.543], [5.53, 5.45, 10.08], [6.11, 6.658, 3.231], [5.417, 0.311, 1.543], [1.365, 2.769, 10.543], [8.663, 8.598, 0.239], [5.882, 9.403, 8.187], [10.392, 11.08, 8.638], [6.247, 10.398, 5.702], [7.648, 2.503, 8.657], [7.141, 3.688, 0.021], [10.732, 0.662, 2.799], [8.375, 9.343, 4.651], [8.132, 4.926, 2.913], [2.995, 4.004, 0.785], [5.655, 0.75, 7.757], [10.469, 4.877, 3.075], [3.512, 2.068, 8.242], [3.029, 1.385, 0.942], [10.45, 9.901, 10.697], [0.1, 10.104, 4.24], [7.13, 6.18, 0.839], [4.085, 8.292, 9.916], [6.159, 2.384, 2.956], [1.04, 2.637, 2.044], [10.606, 4.372, 6.254], [2.247, 0.903, 6.273], [3.566, 10.552, 8.567], [0.566, 0.593, 10.419], [3.5, 10.104, 0.448], [0.267, 2.48, 4.593], [4.49, 7.966, 1.587], [2.172, 7.743, 0.504], [10.496, 7.7, 4.769], [4.048, 7.799, 4.376], [7.045, 3.057, 6.401], [5.937, 4.058, 8.22], [1.222, 4.889, 4.364], [7.806, 1.401, 1.132], [5.14, 4.686, 1.428], [8.54, 7.504, 2.578], [8.855, 5.145, 7.64], [1.864, 3.457, 6.518], [1.316, 8.214, 2.98], [1.297, 5.77, 2.166], [3.517, 10.221, 5.068], [3.768, 3.459, 2.929], [9.395, 3.496, 1.486], [5.978, 9.234, 3.366], [7.357, 0.148, 3.4]], "Si": [[3.023, 0.537, 4.908], [7.46, 6.317, 2.422], [2.067, 2.676, 0.792], [4.182, 0.36, 0.504], [4.357, 0.777, 8.724], [6.462, 10.633, 7.284], [1.125, 7.297, 1.656], [6.211, 4.987, 0.26], [2.149, 2.095, 7.357], [3.319, 8.682, 5.546], [9.29, 8.419, 5.592], [9.334, 10.056, 7.981], [0.684, 3.798, 5.445], [9.505, 8.342, 1.603], [0.625, 8.57, 4.396], [0.728, 1.641, 3.285], [4.302, 9.083, 8.48], [8.385, 2.75, 0.456], [6.983, 10.069, 4.297], [7.712, 6.082, 6.982], [5.091, 7.913, 3.122], [6.687, 1.039, 2.238], [3.605, 8.499, 0.299], [4.896, 2.784, 3.877]]}}, "structure_relaxed_by_dft": {"cubic_cell_side_angstrom": 11.221, "positions_angstrom": {"B": [[6.462, 4.081, 5.691], [9.844, 4.238, 7.356], [10.886, 10.928, 9.92], [0.949, 1.725, 9.777], [3.973, 4.081, 1.714], [10.638, 10.574, 3.123], [6.079, 5.277, 8.849], [9.362, 4.44, 2.5], [9.32, 9.158, 10.417], [6.946, 3.132, 7.759], [9.01, 2.684, 9.068], [0.61, 5.16, 3.175]], "O": [[4.318, 1.487, 4.634], [5.363, 3.908, 4.934], [9.312, 2.396, 10.378], [9.972, 3.209, 8.243], [4.787, 0.876, 10.298], [8.874, 9.016, 9.141], [10.813, 7.502, 1.169], [8.026, 10.874, 7.501], [9.926, 9.735, 2.328], [6.989, 5.328, 5.773], [8.299, 7.446, 6.375], [10.02, 9.334, 6.747], [6.653, 6.337, 8.189], [3.78, 8.41, 7.093], [1.0, 1.771, 8.422], [2.037, 0.774, 3.639], [1.719, 8.391, 5.55], [5.563, 5.451, 10.1], [6.109, 6.654, 3.236], [5.41, 0.358, 1.56], [1.347, 2.766, 10.553], [8.665, 8.609, 0.243], [5.878, 9.429, 8.199], [10.356, 11.118, 8.669], [6.219, 10.403, 5.702], [7.748, 2.451, 8.625], [7.179, 3.689, 0.011], [10.736, 0.674, 2.807], [8.376, 9.371, 4.668], [8.157, 4.949, 2.947], [2.986, 4.013, 0.785], [5.665, 0.761, 7.765], [10.501, 4.889, 3.074], [3.521, 2.081, 8.258], [3.016, 1.391, 0.918], [10.462, 9.893, 10.704], [0.086, 10.124, 4.244], [7.152, 6.17, 0.854], [4.077, 8.322, 9.929], [6.19, 2.414, 2.973], [1.036, 2.652, 2.044], [10.632, 4.379, 6.259], [2.276, 0.909, 6.272], [3.572, 10.585, 8.577], [0.567, 0.575, 10.431], [3.527, 10.125, 0.465], [0.266, 2.491, 4.595], [4.495, 7.97, 1.587], [2.17, 7.779, 0.515], [10.498, 7.722, 4.776], [4.049, 7.807, 4.381], [7.038, 3.026, 6.401], [6.037, 4.031, 8.278], [1.236, 4.892, 4.37], [7.82, 1.4, 1.144], [5.151, 4.672, 1.412], [8.542, 7.524, 2.589], [8.884, 5.173, 7.637], [1.865, 3.454, 6.529], [1.305, 8.234, 2.989], [1.305, 5.793, 2.171], [3.503, 10.23, 5.043], [3.779, 3.46, 2.926], [9.398, 3.496, 1.518], [5.991, 9.23, 3.364], [7.344, 0.15, 3.415]], "Si": [[3.028, 0.537, 4.894], [7.471, 6.325, 2.439], [2.055, 2.686, 0.784], [4.186, 0.375, 0.507], [4.369, 0.791, 8.739], [6.455, 10.652, 7.28], [1.121, 7.32, 1.663], [6.235, 4.979, 0.263], [2.162, 2.091, 7.364], [3.313, 8.697, 5.545], [9.292, 8.44, 5.602], [9.327, 10.078, 7.989], [0.691, 3.805, 5.454], [9.509, 8.362, 1.611], [0.613, 8.59, 4.404], [0.72, 1.652, 3.283], [4.297, 9.108, 8.49], [8.413, 2.745, 0.47], [6.976, 10.081, 4.304], [7.726, 6.092, 6.985], [5.092, 7.913, 3.124], [6.696, 1.058, 2.253], [3.611, 8.519, 0.301], [4.906, 2.792, 3.881]]}}, "run_times": ["melt and quench on the learned potential PET-MAD-S 1.6, 6 runs (97 to 102 atoms): 2,838 to 7,536 s each on 4 vCPUs (AMD EPYC, Intel Xeon).", "r²SCAN+rVV10 relaxation in VASP, 6 runs (97 to 102 atoms): 224 to 1,117 s each on 16 vCPUs (AMD EPYC, Intel Xeon).", "r²SCAN response to a field in VASP, 4 runs (97 to 102 atoms): 716 to 1,279 s each on 16 vCPUs (AMD EPYC, Intel Xeon).", "r²SCAN+rVV10 force constants in VASP, 4 runs (97 to 102 atoms): 377 to 779 s each on 16 vCPUs (AMD EPYC, Intel Xeon).", "r²SCAN+rVV10 elastic constants in VASP, 6 runs (97 to 102 atoms): 709 to 1,104 s each on 16 vCPUs (AMD EPYC, Intel Xeon).", "HSE06 levels in VASP, 4 runs (97 to 102 atoms): 144 to 156 s each on 16 vCPUs (AMD EPYC, Intel Xeon).", "r²SCAN optical spectrum in VASP, 4 runs (97 to 102 atoms): 311 to 654 s each on 16 vCPUs (AMD EPYC, Intel Xeon).", "r²SCAN response to a field in VASP (again, by damped steps, as the Born charges had missed their sum rule) (102 atoms): 1,024 s on 16 vCPUs (Intel Xeon)."]}